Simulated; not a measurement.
{"formula": "Mg2Cu4Ga3", "space_group": "Cmce", "property": "Bader charges", "method": {"name": "r²SCAN, with Bader's analysis of the density", "program": "our DFT code", "known_error": "In our tests on over 100 crystals, our DFT code's and VASP's mean charges of an element differed by 0.01 e in the median, and by about 0.3 e at most, in perchlorates, where our DFT code's match a calculation with all the electrons."}, "notes": ["Sites are numbered by element in the order of the structure's list, and are given only where an element's atoms differ by 0.05 e or more.", "A Bader charge is not an oxidation state: in a salt it's usually smaller, and in an alloy it also counts how the atoms share the space.", "Our own script averages the atoms' charges, and gives any maximum of the density on a bond between two like atoms of a non-metal or metalloid to those atoms.", "Electrons between the atoms, as in an electride, count as an atom's unless the density has a maximum there."], "values": {"mean_charges_e": {"Mg": 1.58, "Cu": -0.64, "Ga": -0.2}, "charges_of_unlike_sites_e": {"Ga1": -0.51, "Ga2": -0.05}, "mean_basin_volumes_Å3": {"Mg": 6.4, "Cu": 17.1, "Ga": 17.8}}, "structure": {"cell": {"a": 5.212, "b": 15.193, "c": 6.794}, "sites": [["Mg", "8f", 0, 0.0894, 0.3895], ["Cu", "8e", 0.25, 0.4226, 0.25], ["Cu", "8f", 0, 0.1623, 0.0105], ["Ga", "4a", 0, 0, 0], ["Ga", "8e", 0.25, 0.2555, 0.25]], "relaxed_in": "r²SCAN", "starting_structure": "a calculated one from the Alexandria database"}, "ground_state": {"method": "r²SCAN", "program": "our DFT code", "energy_above_hull_meV_per_atom": 47, "magnetic_order": "none"}, "run_times": {"this_property": ["Our DFT code, r²SCAN single point with Bader charges (18 atoms, 320 k-points): 16 s on 16 vCPUs (AMD EPYC)."]}}